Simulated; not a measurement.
{"formula": "CdInVF6", "space_group": "C2", "property": "electric field gradients and quadrupole couplings", "method": {"name": "r²SCAN+U (U = 1 eV on V)", "program": "dft", "known_error": "In our tests on 74 crystals, none a known magnet or with a U, 83 quadrupole couplings lay typically 10% from the measured ones, but small ones can be far off, and in four salts with nearly degenerate d orbitals Fe's Mössbauer splittings were mostly 1.6 to 3 times too large."}, "notes": ["The gradients are for atoms at rest. Vzz is the tensor's principal value of largest size. A coupling is the size of eQVzz/h, for the isotope's tabulated quadrupole moment Q (Stone, IAEA, INDC(NDS)-0833, 2021). A site's number counts its element's sites in the structure's order.", "Spin–orbit coupling is left out, which can move the gradients at and beside In. In our tests it moved some heavy elements' by next to nothing, and Bi's in Bi₂Se₃ by over half.", "The gradients are those of the magnetic state, whose order, uneven filling of the orbitals or slight distortion can give a site a gradient or an asymmetry that the structure's symmetry forbids. Where it makes a site's atoms differ, the largest is given. An NQR line leaves out the hyperfine field of that order, which would split it.", "The remaining notes are on the crystal's structure and ground state.", "The crystal's structure is within 0.1 Å of space group P312.", "In our tests on five chlorides and bromides, the gap in r²SCAN with a U was up to 1.5 eV too narrow. We have tested no fluoride, whose gap may be several eV too narrow.", "r²SCAN+U can choose the wrong magnetic order, or give one to a crystal that really has none.", "With a U, an order of the d orbitals can distort a crystal far more than it really does."], "caution": "Some of these results are doubtful; see the notes after them.", "values": {"sites": {"Cd": {"Vzz_1e21_V_per_m2": 6.12, "asymmetry": 0.31}, "In": {"Vzz_1e21_V_per_m2": -1.05, "asymmetry": 0.2, "Vzz_axis": "at 47° to its shortest bond (to F)", "isotope": "115In", "quadrupole_coupling_size_MHz": 19.7, "highest_NQR_line_MHz": 3.27}, "V": {"Vzz_1e21_V_per_m2": 8.16, "asymmetry": 0.17, "isotope": "51V", "quadrupole_coupling_size_MHz": 10.3, "highest_NQR_line_MHz": 2.19}, "F1": {"Vzz_1e21_V_per_m2": -5.99, "asymmetry": 0.71}, "F2": {"Vzz_1e21_V_per_m2": -5.31, "asymmetry": 0.86}, "F3": {"Vzz_1e21_V_per_m2": -5.4, "asymmetry": 0.84}}}, "structure": {"cell": {"a": 5.666, "b": 9.898, "c": 5.575, "beta": 90.08}, "sites": [["Cd", "2a", 0, 0, 0], ["In", "2b", 0, 0.3312, 0.5], ["V", "2a", 0, 0.6682, 0], ["F", "4c", 0.1178, 0.8163, 0.1995], ["F", "4c", 0.1604, 0.5347, 0.1969], ["F", "4c", 0.2104, 0.159, 0.1915]], "relaxed_in": "r²SCAN+U (U = 1 eV on V)", "starting_structure": "a calculated one from the Alexandria database"}, "ground_state": {"method": "r²SCAN+U", "program": "dft", "energy_above_hull_meV_per_atom": 68, "magnetic_order": "ferromagnetic", "kind_of_order_is_decided_in_this_method": false}, "notes_on_the_results": {"notes": ["By Löwdin's projections, In's p orbital along the axis of Vzz holds 0.18 electrons, and the two across it 0.15 each on average. These counts move charge from anions to cations, so they compare only between sites with like neighbours, and to about 0.03 electron. In our tests an imbalance of under 0.2 electron followed the gradient poorly.", "Where the asymmetry is near 1, Vzz's sign and axis say little.", "The remaining notes are on the crystal's structure and ground state.", "The crystal's relaxation began in space group P312 with 9 atoms in the primitive cell, and didn't keep that symmetry.", "The magnetic order is undecided, since the lowest states are too close to rank with confidence.", "The gap depends on the order: in r²SCAN+U and on the same k-points, another state, with opposed spins and no net moment, has a gap that is 0.12 eV wider.", "The electrons with a U may settle in several states, and this is the lowest that a search found in this cell."]}, "run_times": {"this_property": ["r²SCAN+U single point with electric field gradients (9 atoms, 288 k-points, spin-polarised): 50 s on 16 vCPUs (Intel Xeon).", "r²SCAN+U single point (9 atoms, 288 k-points, spin-polarised): 23 s on 16 vCPUs (AMD EPYC).", "Together these used 19 vCPU-minutes."]}}